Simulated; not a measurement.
{"what": "The passage of one Zr atom through monolayer 1H-WS₂ with one S vacancy in the upper face.", "series": ["Metals through monolayer 1H-WS₂ with one S vacancy in the upper face (the metal changes)", "Zr through openings in monolayer 1H-WS₂ (the opening changes)", "Zr through sheets with one chalcogen vacancy in the upper face (the sheet changes)"], "method": "Plane-wave PAW DFT in our DFT code, with a smooth cutoff about 330 eV, Gaussian smearing of 0.01 eV, a dipole correction and a search for lower electronic states at each minimum and top. Structures, and every value that names no other method, are from r²SCAN+rVV10 on Γ alone, at its own lattice constant. The values of HSE06+rVV10, rev-vdW-DF2, RPBE are single points at those structures, and not their own minima or saddles. HSE06's rVV10 has our DFT code's own fitted damping. RPBE has no dispersion. Each value under energies includes the change that r²SCAN+rVV10 gave on a Γ-centred 3×3 k-mesh. The periodic cell is neutral, with one guest, and the sheet free-standing, with no substrate, metal film or field. Energies are static, with no zero-point or thermal terms, and with collinear spin and no spin–orbit coupling.", "search": "The learned potential PET-MAD-S 1.6 proposed the structures: it dropped the atom on up to ten spots of each face (or of one, where they're alike) and put it at 16 random places in the sheet, all within 2.4 Å of the defect's middle, and relaxed 11 ways through, of which 2 had their minima relaxed in DFT. The minima and tops given here were then relaxed in r²SCAN+rVV10, with every atom free and the cell fixed, the tops by a climbing elastic band. The atom was also dropped into the widest channel in r²SCAN+rVV10 itself. The path is the lowest over all those hops, which may be joined through copies by symmetry. Hops that looked far lower than the highest weren't climbed. No path was tried on which the atom stays behind in place of one of the sheet's, so a lower route may exist.", "lab_check": "The barriers are unchecked, as we found no measured one for a metal's passage through a known opening. Against related measurements, mostly on supported sheets or bulk crystals, r²SCAN+rVV10 missed two of our marks. Taking a top under the free atom's energy plus 0.3 eV as passable, it gave 4 of 5 reported outcomes (3 of them inferred with DFT's help), but not the only one that was blocked, Au at bilayer silica. For K on graphene it gave a binding 46% (0.46 eV) stronger, and a height just over 7% lower, than those on graphite, against marks of 25% and 7%. It met our marks on 6 bond lengths in graphene's holes (1.2% off on average; 4 are EXAFS fits of N-doped carbon powders) and on adatoms' sites and magnetism (5 of 6 right, but not Co's site).", "known_errors": "The search can miss a lower path or minimum. A second one, with other random starts and twice the effort, moved 5 of 58 random cases' barriers by over 0.1 eV: one down by 0.4 eV (53%), and four up by 8 to 14%. Another learned potential led DFT to a barrier over 0.1 eV lower in 2 of 27 (by 4 to 5%), and to such a deeper minimum in 1 of 28 (by 7% of its binding). Cells about twice as large moved 10 barriers by 0.05 eV on average (1.5% of their mean, but 45% of the smallest), and their binding energies by up to 7%, though the cases that depend most on the k-mesh weren't among them. In 4 cases VASP, on the same structures, differed by up to 0.02 eV in the barrier (at most 8%) and up to 0.13 eV in the binding energy (29% of that one).", "definitions": "A minimum counts if the guest has pulled none of the sheet's atoms from its place and lies within 3.2 Å of the defect's axis, or else only where no other was found. A landing is the lowest such one that an atom dropped from that side relaxed into, which can lie within the sheet, or at which the proposed paths stopped at over 2.1 Å from the middle on that side, if the way from there has the same top. A barrier is the path's top over that landing, so it leaves out the energy to get away again afterwards. The binding energy is the free atom's and the empty sheet's, less that of the deepest minimum that counts, which needn't lie on the path. A height is over the sheet's middle plane, as that lies about the atom. The solid metal is hcp Zr.", "empty_sheet": {"cell": "W27S53", "unstrained_lattice_constant_A": 3.17, "faces_are_alike": false, "widest_straight_channel_radius_to_the_nuclei_A": 1.76, "cell_moment_muB": {"r²SCAN+rVV10": 0.0, "HSE06+rVV10": 0.0, "rev-vdW-DF2": 0.0, "RPBE": 0.0}, "highest_filled_and_lowest_empty_level_from_the_upper_vacuum_eV": {"r²SCAN+rVV10": [-5.93, -4.42], "HSE06+rVV10": [-6.2, -4.24]}, "about": "This is the lowest form that was found from starts near the plain cut. One whose atoms have hopped to other sites could be lower.", "largest_move_as_the_opening_relaxed_A": 0.14}, "free_atom_moment_muB": {"r²SCAN+rVV10": 4.0, "HSE06+rVV10": 4.0, "rev-vdW-DF2": 2.0, "RPBE": 2.0}, "energies": {"barrier_from_above_eV": {"r²SCAN+rVV10": 7.06, "HSE06+rVV10": 6.92, "rev-vdW-DF2": 7.05, "RPBE": 7.17}, "barrier_from_below_eV": {"r²SCAN+rVV10": 3.64, "HSE06+rVV10": 3.33, "rev-vdW-DF2": 3.61, "RPBE": 3.93}, "binding_energy_eV": {"r²SCAN+rVV10": 6.29, "HSE06+rVV10": 6.73, "rev-vdW-DF2": 6.51, "RPBE": 5.54}, "top_over_the_free_atom_eV": {"r²SCAN+rVV10": 0.77, "HSE06+rVV10": 0.19, "rev-vdW-DF2": 0.54, "RPBE": 1.63}, "deepest_minimum_over_the_solid_metal_eV": {"r²SCAN+rVV10": -0.33}, "top_over_the_solid_metal_eV": {"r²SCAN+rVV10": 6.73}, "deepest_minimum_over_an_adatom_on_the_perfect_sheet_eV": {"r²SCAN+rVV10": -4.07, "HSE06+rVV10": -4.39, "rev-vdW-DF2": -4.01, "RPBE": -3.79}, "top_over_an_adatom_on_the_perfect_sheet_eV": {"r²SCAN+rVV10": 2.99, "HSE06+rVV10": 2.54, "rev-vdW-DF2": 3.04, "RPBE": 3.39}}, "agreement": {"barrier_from_above": "The 4 functionals span 0.25 eV (4% of r²SCAN+rVV10's value), and agree on the sign.", "binding_energy": "The 4 functionals span 1.19 eV (19% of r²SCAN+rVV10's value), and agree on the sign.", "top_over_the_free_atom": "The 4 functionals span 1.44 eV (187% of r²SCAN+rVV10's value), and agree on the sign."}, "rates": {"about": "log₁₀ of the passages a second of an atom at the upper landing, by Arrhenius's law with an assumed, and not calculated, attempt frequency of 10¹³ per second. It leaves out getting away on the far side, and the atom's leaving by easier ways.", "at_100_C": {"r²SCAN+rVV10": -82.4, "HSE06+rVV10": -80.5, "rev-vdW-DF2": -82.2, "RPBE": -83.8, "spread_in_decades": 3.4}, "at_400_C": {"r²SCAN+rVV10": -39.9, "HSE06+rVV10": -38.8, "rev-vdW-DF2": -39.8, "RPBE": -40.7, "spread_in_decades": 1.9}}, "landing_from_above": {"height_A": 2.07, "nearest_neighbours_A": {"W": [2.74, 2.74, 2.75]}, "guest_hirshfeld_moment_muB": 0.0, "guest_bader_charge_e": 1.33, "largest_move_of_a_sheet_atom_A": 0.1, "cell_moment_muB": {"r²SCAN+rVV10": 0.0, "HSE06+rVV10": 0.0, "rev-vdW-DF2": 0.0, "RPBE": 0.0}, "highest_filled_and_lowest_empty_level_from_the_upper_vacuum_eV": {"r²SCAN+rVV10": [-5.29, -3.63], "HSE06+rVV10": [-5.57, -3.47]}}, "landing_from_below": {"height_A": -3.16, "nearest_neighbours_A": {"S": [2.44, 2.44, 2.48], "W": [3.19]}, "guest_hirshfeld_moment_muB": 1.56, "guest_bader_charge_e": 1.37, "largest_move_of_a_sheet_atom_A": 0.14, "cell_moment_muB": {"r²SCAN+rVV10": 2.0, "HSE06+rVV10": 2.0, "rev-vdW-DF2": 2.0, "RPBE": 2.0}, "highest_filled_and_lowest_empty_level_from_the_upper_vacuum_eV": {"r²SCAN+rVV10": [-4.87, -4.43], "HSE06+rVV10": [-5.07, -4.32]}}, "top_of_the_path": {"height_A": -0.89, "nearest_neighbours_A": {"S": [2.34, 2.52, 2.73, 2.95], "W": [2.6, 2.62, 3.04, 3.1]}, "guest_hirshfeld_moment_muB": 0.18, "guest_bader_charge_e": 1.54, "sheet_bonds_opened": ["S–W from 2.38 to 4.79 Å"], "sheet_bonds_made": ["S–W from 4.08 to 2.61 Å", "S–W from 4.02 to 2.54 Å"], "largest_move_of_a_sheet_atom_A": 1.56, "cell_moment_muB": {"r²SCAN+rVV10": 0.0, "HSE06+rVV10": 0.0, "rev-vdW-DF2": 0.0, "RPBE": 0.0}, "highest_filled_and_lowest_empty_level_from_the_upper_vacuum_eV": {"r²SCAN+rVV10": [-5.5, -4.77], "HSE06+rVV10": [-5.8, -4.65]}, "energy_of_bending_the_sheet_alone_eV": 7.99}, "path": {"about": "From above to below, in r²SCAN+rVV10, without the finer mesh. Energies count from the landing from above, and the images' include the smearing's entropy.", "steps": [{"minimum_eV": 0.0, "height_A": 2.07, "nearest_neighbours_A": {"W": [2.74, 2.74, 2.75]}}, {"hop": "climbed", "top_eV": 6.95, "images_height_A": [2.07, 1.47, 0.88, 0.19, -0.89, -1.75, -2.31, -2.79, -3.16], "images_eV": [0.0, 2.64, 5.09, 5.62, 6.95, 5.8, 4.8, 4.28, 3.4], "images_cell_moment_muB": [0.0, 0.0, 0.0, 0.0, 0.0, 0.0, 2.0, 2.0, 2.0]}, {"minimum_eV": 3.4, "height_A": -3.16, "nearest_neighbours_A": {"S": [2.44, 2.44, 2.48], "W": [3.19]}}], "crosses_this_far_from_the_axis_A": 1.1, "higher_paths_tops_eV": [7.05]}, "structures": {"about": "Cartesian positions in Å, from r²SCAN+rVV10, of the guest and of 24 of the sheet's atoms about its way.", "cell": [[14.265, 8.236, 0.0], [-14.265, 8.236, 0.0], [0.0, 0.0, 17.0]], "empty": ["W 3.14 -1.81 -0.03", "S 4.72 -2.72 1.56", "W 1.51 0.87 -0.09", "S 3.07 0.00 1.52", "S 3.16 0.02 -1.60", "W 4.73 0.92 0.00", "W -1.51 0.87 -0.09", "S 0.00 0.00 -1.70", "S -1.54 2.66 1.52", "S -1.60 2.73 -1.60", "W 0.00 3.63 -0.03", "S 1.54 2.66 1.52", "S 1.60 2.73 -1.60", "W 3.16 3.64 0.00", "S 4.74 2.74 1.58", "W -3.14 -1.81 -0.03", "S -1.54 -2.66 1.52", "S -1.56 -2.75 -1.60", "W 1.57 -4.56 0.00", "W 0.00 -1.75 -0.09", "S 1.54 -2.66 1.52", "S 1.56 -2.75 -1.60", "S -3.07 0.00 1.52", "S -3.16 0.02 -1.60"], "landing_from_above": ["Zr 0.01 0.00 1.90", "W 3.17 -1.83 -0.06", "S 4.73 -2.73 1.56", "W 1.56 0.90 -0.17", "S 3.04 -0.01 1.51", "S 3.22 -0.03 -1.64", "W 4.73 0.91 0.00", "W -1.55 0.90 -0.17", "S 0.00 0.00 -1.77", "S -1.51 2.64 1.51", "S -1.59 2.80 -1.64", "W 0.00 3.66 -0.06", "S 1.51 2.64 1.51", "S 1.59 2.81 -1.64", "W 3.15 3.64 0.00", "S 4.73 2.73 1.58", "W -3.17 -1.83 -0.06", "S -1.53 -2.63 1.51", "S -1.64 -2.78 -1.64", "W 1.58 -4.55 0.00", "W 0.00 -1.80 -0.17", "S 1.53 -2.63 1.51", "S 1.64 -2.78 -1.64", "S -3.04 -0.01 1.51", "S -3.22 -0.03 -1.64"], "landing_from_below": ["Zr 1.66 0.96 -3.22", "W 3.15 -1.89 -0.04", "S 4.73 -2.75 1.56", "W 1.40 0.81 -0.04", "S 3.03 -0.04 1.51", "S 3.19 -0.03 -1.60", "W 4.73 0.92 0.00", "W -1.50 1.01 -0.13", "S -0.07 -0.04 -1.74", "S -1.55 2.70 1.54", "S -1.63 2.80 -1.65", "W -0.06 3.67 -0.04", "S 1.48 2.65 1.51", "S 1.57 2.78 -1.60", "W 3.16 3.64 0.00", "S 4.72 2.73 1.58", "W -3.12 -1.80 -0.03", "S -1.48 -2.65 1.49", "S -1.56 -2.76 -1.60", "W 1.59 -4.58 -0.01", "W 0.12 -1.80 -0.13", "S 1.56 -2.69 1.54", "S 1.61 -2.81 -1.65", "S -3.03 0.04 1.49", "S -3.17 0.03 -1.60"], "top_of_the_path": ["Zr 1.15 0.02 -1.05", "W 3.36 -1.91 -0.04", "S 4.80 -2.80 1.64", "W 2.86 1.65 0.09", "S 3.33 -0.11 1.61", "S 3.61 -0.09 -1.58", "W 5.15 0.70 0.14", "W -1.71 0.71 -0.33", "S -0.75 -0.32 -2.38", "S -1.51 2.46 1.39", "S -1.61 2.73 -1.66", "W -0.02 3.63 -0.05", "S 1.59 2.91 1.63", "S 1.63 2.88 -1.60", "W 3.11 4.10 0.09", "S 4.67 2.73 1.63", "W -3.33 -1.91 -0.15", "S -1.70 -2.70 1.42", "S -1.92 -2.99 -1.84", "W 1.52 -4.44 -0.08", "W -0.44 -1.94 -0.41", "S 1.36 -2.42 1.26", "S 1.60 -2.59 -1.73", "S -3.12 -0.10 1.41", "S -3.46 -0.05 -1.71"]}, "run_times": ["relaxation with r²SCAN+rVV10 in our DFT code (3 atoms): 5 s on 8 vCPUs (AMD EPYC).", "starting structures, relaxed by the learned potential PET-MAD-S 1.6 (80 atoms): 53 s on 4 vCPUs (AMD EPYC).", "r²SCAN+rVV10 relaxations in our DFT code, with searches for lower electronic states, 21 runs (80 to 81 atoms): 63 to 1,523 s each on 16 vCPUs (AMD EPYC, Intel Xeon).", "a search for resting places and paths, by the learned potential PET-MAD-S 1.6 (81 atoms): 1,169 s on 8 vCPUs (Intel Xeon).", "r²SCAN+rVV10 climbing elastic band in our DFT code, with a search for lower electronic states at its top, 2 runs (81 atoms): 1,044 to 1,905 s each on 16 vCPUs (AMD EPYC, Intel Xeon).", "single points in our DFT code, with searches for lower electronic states, by r²SCAN+rVV10, rev-vdW-DF2, RPBE, 5 runs (1 to 81 atoms): 140 to 1,289 s each on 16 vCPUs (AMD EPYC, Intel Xeon).", "HSE06+rVV10 single point in our DFT code, started from r²SCAN+rVV10's, with searches for lower electronic states, 3 runs (81 atoms): 27 to 35 s each on one H100.", "single points in our DFT code, with searches for lower electronic states, by r²SCAN+rVV10 (80 atoms): 343 s on 16 vCPUs (Intel Xeon).", "HSE06+rVV10 single point in our DFT code, started from r²SCAN+rVV10's, with searches for lower electronic states, 2 runs (1 to 80 atoms): 24 to 33 s each on one H200.", "r²SCAN+rVV10 single points of the free atom in our DFT code, from 2 starts of its spin, with searches for lower electronic states (1 atoms): 160 s on 8 vCPUs (Intel Xeon).", "rev-vdW-DF2 single points of the free atom in our DFT code, from 2 starts of its spin, with searches for lower electronic states (1 atoms): 64 s on 8 vCPUs (AMD EPYC).", "RPBE single points of the free atom in our DFT code, from 2 starts of its spin, with searches for lower electronic states (1 atoms): 135 s on 8 vCPUs (Intel Xeon).", "HSE06+rVV10 single points of the free atom in our DFT code, from 2 starts of its spin, with searches for lower electronic states (1 atoms): 110 s on 8 vCPUs (AMD EPYC).", "r²SCAN+rVV10 relaxation of the solid metal in our DFT code (2 atoms): 32 s on 8 vCPUs (Intel Xeon)."]}